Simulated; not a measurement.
{"formula": "C5H9CdClN2S3", "space_group": "P-1", "property": "band gap under pressure", "method": {"name": "r²SCAN+rVV10, from cells of slightly less and more volume with the shape and atoms relaxed, at 0 K", "program": "dft", "known_error": "In our tests of r²SCAN on nine mostly stiff crystals without moments, the gap's dE/d ln V was on average 1.0 eV from the measured one and its dE/dP 7 meV per GPa, though a soft crystal's error per GPa can be many times that."}, "notes": ["Its molecules, chains or layers are only weakly bound to one another, so the modulus, and any slope per GPa, is rough.", "The remaining notes are on the crystal's structure and ground state.", "The gap in r²SCAN+rVV10 is typically 20 to 30% too narrow, by our tests."], "caution": "Some of these results are doubtful; see the notes after them.", "values": {"gap_slope_with_pressure_meV_per_GPa": 53.0, "gap_slope_with_log_volume_eV": -0.69, "least_direct_gap_slope_with_log_volume_eV": -0.69, "hydrostatic_bulk_modulus_GPa": 13.0}, "structure": {"cell": {"a": 7.897, "b": 8.653, "c": 8.982, "alpha": 107.05, "beta": 106.66, "gamma": 95.46}, "sites": [["N", "2i", 0.0865, 0.4947, 0.3494], ["N", "2i", 0.301, 0.8607, 0.3948], ["H", "2i", 0.0351, 0.7001, 0.0993], ["H", "2i", 0.0066, 0.2213, 0.5969], ["H", "2i", 0.0672, 0.1268, 0.9191], ["H", "2i", 0.1215, 0.062, 0.6414], ["H", "2i", 0.1521, 0.3244, 0.0806], ["H", "2i", 0.2237, 0.2134, 0.5746], ["H", "2i", 0.3792, 0.1011, 0.9008], ["H", "2i", 0.5017, 0.2989, 0.0459], ["H", "2i", 0.5108, 0.2378, 0.8404], ["Cd", "2i", 0.3543, 0.6693, 0.522], ["C", "2i", 0.0253, 0.6223, 0.6885], ["C", "2i", 0.0902, 0.2602, 0.9484], ["C", "2i", 0.1366, 0.1891, 0.6431], ["C", "2i", 0.3179, 0.9674, 0.3412], ["C", "2i", 0.4278, 0.2289, 0.9169], ["S", "2i", 0.1835, 0.7846, 0.7473], ["S", "2i", 0.2406, 0.323, 0.8517], ["S", "2i", 0.3327, 0.1139, 0.263], ["Cl", "2i", 0.4953, 0.4811, 0.6899]], "relaxed_in": "r²SCAN+rVV10", "starting_structure": "a measured one from the Crystallography Open Database"}, "ground_state": {"method": "r²SCAN+rVV10", "program": "dft", "energy_above_hull_meV_per_atom": 226, "band_gap_eV": 4.16, "magnetic_order": "none"}, "notes_on_the_results": {"notes": ["With 2% less and more volume (steps of 0.02 in ln V), and the shape and atoms relaxed, the pressure changes by +0.28 and −0.24 GPa, which is a bulk modulus of 13.0 GPa. Each 1% of volume changes a by 0.30%, b by 0.37% and c by 0.28%, and the angles too.", "The r²SCAN+rVV10 gap changes by +12 meV when squeezed and by −15 meV when stretched, so dE/d ln V is −0.69 eV and dE/dP is 53.0 meV per GPa.", "The gap stays direct, so the least direct gap has nearly the same slope.", "A slope of under 1 eV in the volume is within the method's error, so even its sign is unsure.", "The remaining notes are on the crystal's structure and ground state.", "Its volume ends 6% smaller than in the measured structure from which it began. The calculation leaves out thermal and zero-point expansion."]}, "run_times": {"this_property": ["r²SCAN+rVV10 relaxation in a fixed cell, 11 runs (42 atoms, 96 k-points): from 31 s (1 step) to 94 s (8 steps) on 16 vCPUs (AMD EPYC), summing to 12 min.", "r²SCAN+rVV10 single point with band energies, 3 runs (42 atoms, 3×3×3 k-mesh, bands at 61 k-points): 17 to 21 s each on 16 vCPUs (AMD EPYC), summing to 59 s.", "Together these used 3.4 vCPU-hours."]}}